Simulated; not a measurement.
{"step": "W(CO)6* → W(CO)5* + CO*", "face": "W(110)", "about": "Part of a network of reactions for the thermal atomic layer deposition of W on itself. The slab was cut from the crystal at rev-vdW-DF2's lattice (a = 3.172 Å), and is 6.7 Å thick, with its lowest 50% of atoms held. In rev-vdW-DF2's tests of this slab with Cl, CO and an adatom, a finer k-mesh than the energies' moved an energy of adsorption by up to 0.04 eV (2.1%), a wider cell (where the site was the same) by 0.010 eV (0.5%), and more held layers by 0.02 eV (0.8%), where the percentages are of those energies' mean size.", "method": "Plane-wave PAW DFT in our DFT code. rev-vdW-DF2 made the structures and vibrations, from starts that learned potentials proposed, and r²SCAN+rVV10, optB88-vdW and RPBE are single points on those structures. optB88-vdW is close kin to rev-vdW-DF2, so their agreement shows little, and RPBE has no dispersion, so it binds large fragments too weakly. A star marks what is adsorbed. Each fragment is alone in its cell on a clean face, where a film that grows is crowded and rough. Energies are electronic, with no zero-point energy unless they say so. The slab is W100, with its lowest 50 atoms held, in a cell of 1.78 nm² by 27.5 Å, with a dipole correction. Its k-mesh is 2×2 shifted for structures and 3×3 shifted for energies, which are extrapolated from a Gaussian smearing of 0.2 eV. Each energy had a search for lower electronic states. rev-vdW-DF2's also tested for a magnet, and the other methods have spin only where it found one. Wavenumbers are with the slab held still, so by the reduced mass the stretch of a bond to one of its atoms is too low, by up to about half where that atom is much the lighter. Reactants and products are each at their lowest found, and apart, from runs that aren't among those timed here. For a metal complex that any cycle doses, a whole silane, H2, O2, O3 and N2O, that is only among the forms in which it lands from the gas. Free molecules and solids were relaxed in rev-vdW-DF2 too, in cells and meshes of their own, and each method has one cutoff for them and the slab. Atoms count as bonded within 1.22 times the sum of their covalent radii plus 0.1 Å, and hollows of different stacking aren't told apart.", "search": "The learned potential PET-MAD began 36 scans and 80 guesses with the bonds half made, and refined the lowest, which it also tried at 24 other places. Another learned potential climbed from 32 copies of the lowest tops. DFT tried 2 of the lowest paths, and a lower one may exist. Moves between sites and conformers are taken to be faster than the step. One calculator jumped between all these structures, which is the likely cause of any warning on its trajectory's energy.", "known_errors": ["Against 15 barriers of small molecules on Ru, Rh, Ir and NiAl, derived from measurements (three are those of functionals that match molecular beams, one of them RPBE), the mean absolute error was 0.41 eV (46% of the mean size) in rev-vdW-DF2, 0.50 (55%) in r²SCAN+rVV10, 0.35 (39%) in optB88-vdW and 0.16 (18%) in RPBE. On average rev-vdW-DF2 put the 7 from the gas 0.56 eV (77%) too low, the 5 splittings on the surface 0.29 eV (31%) too low and the 3 recombinations 0.28 eV (22%) too high. In rev-vdW-DF2, 29 differences between them of over 0.2 eV (0.87 on average) were 58% off, and 86% had the right sign. So rev-vdW-DF2 missed our pass mark (0.2 eV and 25%, with differences under 50% off and 85% right in sign). RPBE met it. Trends between faces are barely tested. No measured case had a halogen, a precursor or a large ligand, or was on Mo or a silicide.", "In all 26 whole reactions that were checked against tabulated enthalpies (of metal halides, carbonyls and RuO₄), all four methods put the way from the gaseous precursor to the film too far uphill, by a mean 1.6 to 1.9 eV a molecule (47% to 57% of the mean size). Their spread doesn't show this error, and how it's shared among the steps is unknown.", "A random 162 steps were searched again on PET-MAD alone, about three times as hard and from another seed. In rev-vdW-DF2 its top was over 0.1 eV lower (about 14% of a typical barrier) in 24, and that much higher in 11. Only 10 of the lower ones were converged saddles that lead to the products, and those were at most 0.5 eV lower.", "As a test of the program alone, VASP made r²SCAN+rVV10 single points on the same structures for 1099 steps of smaller fragments without spin. Its barriers differed from our DFT code's by a mean 0.004 eV (0.6% of their mean size), and by at most 0.03."], "outcome": "On the lowest proposed path DFT couldn't converge this step's saddle, so the barrier is only an estimate, which may be too high or too low. The top is no stationary point: DFT relaxed it with its reacting coordinates held where PET-MAD's path was highest, and with springs on any other bond within the adsorbate that was about to part. Its distances from the slab were held too, as a first relaxation slid away from that point or was otherwise unsound. ", "reaction_energy_eV": {"rev-vdW-DF2": -5.83, "r²SCAN+rVV10": -6.64, "optB88-vdW": -5.25, "RPBE": -3.85, "range": "2.79 eV, 52% of their mean size (1.39 eV without RPBE)", "signs": "agree"}, "in_rev-vdW-DF2": {"apart": {"W(CO)6*": "O to 1 W", "W(CO)5*": "W to 4 W; C to 3 W (×4); O to 1 W (×2)", "CO*": "C to 2 W; O to 1 W"}, "at_the_top": {"bonds_to_the_slab_Å": {"O5–W(s)": [2.2], "O9–W(s)": [2.2]}, "own_bonds_Å": {"W1–C2": 2.1, "C2–O3": 1.15, "W1–C4": 1.98, "C4–O5": 1.17, "W1–C6": 2.07, "C6–O7": 1.15, "W1–C8": 2.01, "C8–O9": 1.17, "W1–C10": 2.06, "C10–O11": 1.16, "W1–C12": 2.09, "C12–O13": 1.15}, "bader_charge_e": -0.34, "bader_charges_e": {"W1": 1.62, "C2": 0.87, "O3": -1.08, "C4": 0.71, "O5": -1.21, "C6": 0.86, "O7": -1.09, "C8": 0.73, "O9": -1.21, "C10": 0.82, "O11": -1.15, "C12": 0.86, "O13": -1.08}, "work_function_eV": {"clean": 5.04, "with_it": 4.3}, "d_band_centre_of_the_bonded_atoms_when_clean_eV": 0.01, "largest_move_of_a_slab_atom_Å": 0.1, "wavenumbers_cm-1": "5 20 26 29 37 43 63 65 70 80 96 116 119 152 160 316 321 341 367 369 373 415 442 450 453 469 481 488 492 513 548 553 556 1807 1841 1936 2012 2015 2069", "structure_Å": "W1 0.00 0.00 4.41; C2 -1.69 0.23 5.63; O3 -2.64 0.39 6.26; C4 1.51 -0.10 3.14; O5 2.30 -0.09 2.26; C6 0.95 1.41 5.60; O7 1.47 2.22 6.23; C8 -0.64 1.42 3.14; O9 -0.89 2.17 2.27; C10 -1.02 -1.45 3.37; O11 -1.61 -2.28 2.82; C12 0.81 -1.50 5.61; O13 1.29 -2.34 6.24; W(s) 2.67 -0.13 0.09; W(s) -0.99 2.46 0.09"}}, "notes": ["W(CO)6* is taken as it lands from the gas, with no full bond from its W to the slab. A form with one may be much lower, and may be the one in which it lands on another face.", "Whatever has over nine atoms other than H is in a wider cell than the rest. Each energy is taken against its own cell's clean slab.", "In RPBE the reactant lies above the free molecule at this structure, so that method's rates here mean little."], "run_times": ["a search for a fragment's poses with the learned potential PET-MAD (113 atoms): 1,053 s on 16 vCPUs (Intel Xeon).", "a search for a step's saddles with the learned potential PET-MAD (113 atoms): 4,613 s on 16 vCPUs (Intel Xeon).", "rev-vdW-DF2 search for a saddle and its ends in our DFT code, with the learned potential PET-MAD choosing the steps, 2 runs (113 atoms): 2,904 to 17,692 s each on 16 vCPUs (Intel Xeon).", "rev-vdW-DF2 relaxation of a slab in our DFT code (100 atoms): 89 s on 16 vCPUs (AMD EPYC).", "rev-vdW-DF2 single point on a slab in our DFT code, with a search for lower electronic states, 2 runs (100 atoms): 181 to 1,308 s each on 16 vCPUs (AMD EPYC, Intel Xeon).", "r²SCAN+rVV10 single point on a slab in our DFT code, with a search for lower electronic states, 2 runs (100 to 113 atoms): 633 to 1,417 s each on 16 vCPUs (AMD EPYC, Intel Xeon).", "optB88-vdW single point on a slab in our DFT code, with a search for lower electronic states, 2 runs (100 to 113 atoms): 140 to 369 s each on 16 vCPUs (AMD EPYC, Intel Xeon).", "RPBE single point on a slab in our DFT code, with a search for lower electronic states, 2 runs (100 to 113 atoms): 121 to 161 s each on 16 vCPUs (Intel Xeon).", "searches for saddles and their ends with a learned potential, and not DFT (113 atoms): 12 s on one shared H100.", "rev-vdW-DF2 relaxation of a held top in our DFT code, with the learned potential PET-MAD choosing the steps (113 atoms): 302 s on 16 vCPUs (AMD EPYC).", "a run of our DFT code that needed more memory (113 atoms): 750 s on 16 vCPUs (Intel Xeon).", "rev-vdW-DF2 single point on a slab in our DFT code, with a search for lower electronic states (113 atoms): 712 s on 32 vCPUs (Intel Xeon).", "rev-vdW-DF2 force constants of an adsorbate by finite differences in our DFT code, 3 runs (113 atoms): 1,163 to 1,867 s each on 16 vCPUs (AMD EPYC, Intel Xeon)."]}